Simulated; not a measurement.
{"series": "A molecule breaks one of a surface atom's bonds (the proton's relay: none; the surface: Si₀.₅Ge₀.₅(100), with OH on each dimer's Si and H on its Ge, on alternate sides of the row; the site: 2; the bond: to *Si (a back bond); the atom's end groups: (OH); the atom's bonds to the solid: 3)", "what_changes": "the etchant", "about": "These values are gathered from the members' own records, and the series may have further members that aren't given here. A pair of members is compared in the methods that have both. The methods disagree on it if two put it in opposite orders, each by more than any stated margin, and it's otherwise too close to tell if one is within that margin. Signs are counted likewise. A percentage is null where the mean size is within the margin. Agreement between methods doesn't show that they're right.", "quantities": [{"quantity": "the barrier from the lowest earlier minimum on the surface to the saddle, in eV", "methods_and_checks": ["Plane-wave PAW DFT on slabs in VASP 6.6.1, with no zero-point terms. A learned potential proposed the structures, r²SCAN+rVV10 converged them, and any other method is a single point on those. Where 17 saddles from the same search were set against experiments, mostly for small molecules on silicon and metals, r²SCAN+rVV10's energy from the gas was off by 0.38 eV on average (70% of their mean size), and too low in 16. Against seven measured activation energies of eliminations from silanes, halodisilanes and germanes in the gas, r²SCAN+rVV10 with zero-point terms was off by 0.18 eV on average (8%), and missed our mark on the changes between like reactions (0.28 eV off, or about 100% of their mean size). On those molecules ωB97M-V (7%) and CCSD(T) (5%) met our marks. The highest step of one atom's removal didn't predict the measured activation energies of eight whole etches of Si and SiO₂, and missed our mark. Three of those, all by halogens or their atoms, had a stage for which no path to a stable product was found, and the other five were off by 0.8 eV on average (about 80%). These checks, and any counts of repeated searches, are from calculations in our DFT code, another code. The quickest 26 of 28 steps that were searched afresh in both codes had the same sort of outcome, though in one a search found only a part of the path. Their r²SCAN+rVV10 barriers and other energies differed by a mean 0.018 eV (under 2%), and by at most 0.05 eV but for two reaction energies (0.13 and 0.28 eV), whose searches probably found different products. The other 2 weren't compared. RPBE has no dispersion term, so can put a state that dispersion binds, as it does a large adsorbed molecule, far too high. The methods' agreement is therefore also counted without it. A value “on a cluster” is a hybrid's on the slab, corrected to the named method on a cluster that is cut from it, and so isn't independent of that hybrid's."], "members": [{"member": "HBr", "note": "Its own record lists a doubt. ", "r²SCAN+rVV10": 0.99, "HSE06-D3(BJ)": 1.08, "rev-vdW-DF2": 0.94, "RPBE": 1.33, "ωB97M-V on a cluster": 1.19}, {"member": "HCl", "note": "Its own record lists a doubt. ", "r²SCAN+rVV10": 1.19, "HSE06-D3(BJ)": 1.32, "rev-vdW-DF2": 1.13, "RPBE": 1.5, "ωB97M-V on a cluster": 1.41}, {"member": "HF", "note": "Its own record lists a doubt.", "r²SCAN+rVV10": 1.74, "HSE06-D3(BJ)": 1.93, "rev-vdW-DF2": 1.66, "RPBE": 1.77, "ωB97M-V on a cluster": 1.95}, {"member": "H₂O", "note": "Its own record lists a doubt.", "r²SCAN+rVV10": 1.68, "HSE06-D3(BJ)": 1.7, "rev-vdW-DF2": 1.64, "RPBE": 1.77, "ωB97M-V on a cluster": 1.71}], "agreement": {"margin": 0.03, "all methods but RPBE and ωB97M-V on a cluster": {"on_each_member's_sign": {"agree": 4, "disagree": 0}, "on_each_pair's_order": {"agree": 5, "disagree": 0, "too_close_to_tell": 1}}, "all methods": {"on_each_member's_sign": {"agree": 4, "disagree": 0}, "on_each_pair's_order": {"agree": 5, "disagree": 0, "too_close_to_tell": 1}}, "HSE06-D3(BJ) against r²SCAN+rVV10": {"on_each_member's_sign": {"agree": 4, "disagree": 0}, "on_each_pair's_order": {"agree": 6, "disagree": 0}, "mean_difference": 0.108, "mean_absolute_difference_as_percent_of_the_mean_size": 7.7, "mean_absolute_difference_in_changes_between_members_as_percent_of_their_mean_size": 20.1}, "rev-vdW-DF2 against r²SCAN+rVV10": {"on_each_member's_sign": {"agree": 4, "disagree": 0}, "on_each_pair's_order": {"agree": 5, "disagree": 0, "too_close_to_tell": 1}, "mean_difference": -0.0575, "mean_absolute_difference_as_percent_of_the_mean_size": 4.1, "mean_absolute_difference_in_changes_between_members_as_percent_of_their_mean_size": 4.7}, "RPBE against r²SCAN+rVV10": {"on_each_member's_sign": {"agree": 4, "disagree": 0}, "on_each_pair's_order": {"agree": 5, "disagree": 0, "too_close_to_tell": 1}, "mean_difference": 0.193, "mean_absolute_difference_as_percent_of_the_mean_size": 13.8, "mean_absolute_difference_in_changes_between_members_as_percent_of_their_mean_size": 42.0}, "ωB97M-V on a cluster against r²SCAN+rVV10": {"on_each_member's_sign": {"agree": 4, "disagree": 0}, "on_each_pair's_order": {"agree": 6, "disagree": 0}, "mean_difference": 0.165, "mean_absolute_difference_as_percent_of_the_mean_size": 11.8, "mean_absolute_difference_in_changes_between_members_as_percent_of_their_mean_size": 21.2}}}, {"quantity": "the largest rise on the whole way from the reactants to the products, any desorption included, in eV", "methods_and_checks": ["Plane-wave PAW DFT on slabs in VASP 6.6.1, with no zero-point terms. A learned potential proposed the structures, r²SCAN+rVV10 converged them, and any other method is a single point on those. Where 17 saddles from the same search were set against experiments, mostly for small molecules on silicon and metals, r²SCAN+rVV10's energy from the gas was off by 0.38 eV on average (70% of their mean size), and too low in 16. Against seven measured activation energies of eliminations from silanes, halodisilanes and germanes in the gas, r²SCAN+rVV10 with zero-point terms was off by 0.18 eV on average (8%), and missed our mark on the changes between like reactions (0.28 eV off, or about 100% of their mean size). On those molecules ωB97M-V (7%) and CCSD(T) (5%) met our marks. The highest step of one atom's removal didn't predict the measured activation energies of eight whole etches of Si and SiO₂, and missed our mark. Three of those, all by halogens or their atoms, had a stage for which no path to a stable product was found, and the other five were off by 0.8 eV on average (about 80%). These checks, and any counts of repeated searches, are from calculations in our DFT code, another code. The quickest 26 of 28 steps that were searched afresh in both codes had the same sort of outcome, though in one a search found only a part of the path. Their r²SCAN+rVV10 barriers and other energies differed by a mean 0.018 eV (under 2%), and by at most 0.05 eV but for two reaction energies (0.13 and 0.28 eV), whose searches probably found different products. The other 2 weren't compared. RPBE has no dispersion term, so can put a state that dispersion binds, as it does a large adsorbed molecule, far too high. The methods' agreement is therefore also counted without it. A value “on a cluster” is a hybrid's on the slab, corrected to the named method on a cluster that is cut from it, and so isn't independent of that hybrid's."], "members": [{"member": "HBr", "note": "Its own record lists a doubt. ", "r²SCAN+rVV10": 0.99, "HSE06-D3(BJ)": 1.08, "rev-vdW-DF2": 0.94, "RPBE": 1.33, "ωB97M-V on a cluster": 1.19}, {"member": "HCl", "note": "Its own record lists a doubt. ", "r²SCAN+rVV10": 1.19, "HSE06-D3(BJ)": 1.32, "rev-vdW-DF2": 1.13, "RPBE": 1.5, "ωB97M-V on a cluster": 1.41}, {"member": "HF", "note": "Its own record lists a doubt.", "r²SCAN+rVV10": 1.74, "HSE06-D3(BJ)": 1.93, "rev-vdW-DF2": 1.66, "RPBE": 1.77, "ωB97M-V on a cluster": 1.95}, {"member": "H₂O", "note": "Its own record lists a doubt.", "r²SCAN+rVV10": 1.68, "HSE06-D3(BJ)": 1.7, "rev-vdW-DF2": 1.64, "RPBE": 1.77, "ωB97M-V on a cluster": 1.71}], "agreement": {"margin": 0.03, "all methods but RPBE and ωB97M-V on a cluster": {"on_each_member's_sign": {"agree": 4, "disagree": 0}, "on_each_pair's_order": {"agree": 5, "disagree": 0, "too_close_to_tell": 1}}, "all methods": {"on_each_member's_sign": {"agree": 4, "disagree": 0}, "on_each_pair's_order": {"agree": 5, "disagree": 0, "too_close_to_tell": 1}}, "HSE06-D3(BJ) against r²SCAN+rVV10": {"on_each_member's_sign": {"agree": 4, "disagree": 0}, "on_each_pair's_order": {"agree": 6, "disagree": 0}, "mean_difference": 0.108, "mean_absolute_difference_as_percent_of_the_mean_size": 7.7, "mean_absolute_difference_in_changes_between_members_as_percent_of_their_mean_size": 20.1}, "rev-vdW-DF2 against r²SCAN+rVV10": {"on_each_member's_sign": {"agree": 4, "disagree": 0}, "on_each_pair's_order": {"agree": 5, "disagree": 0, "too_close_to_tell": 1}, "mean_difference": -0.0575, "mean_absolute_difference_as_percent_of_the_mean_size": 4.1, "mean_absolute_difference_in_changes_between_members_as_percent_of_their_mean_size": 4.7}, "RPBE against r²SCAN+rVV10": {"on_each_member's_sign": {"agree": 4, "disagree": 0}, "on_each_pair's_order": {"agree": 5, "disagree": 0, "too_close_to_tell": 1}, "mean_difference": 0.193, "mean_absolute_difference_as_percent_of_the_mean_size": 13.8, "mean_absolute_difference_in_changes_between_members_as_percent_of_their_mean_size": 42.0}, "ωB97M-V on a cluster against r²SCAN+rVV10": {"on_each_member's_sign": {"agree": 4, "disagree": 0}, "on_each_pair's_order": {"agree": 6, "disagree": 0}, "mean_difference": 0.165, "mean_absolute_difference_as_percent_of_the_mean_size": 11.8, "mean_absolute_difference_in_changes_between_members_as_percent_of_their_mean_size": 21.2}}}, {"quantity": "the saddle's energy from the gas, in eV", "methods_and_checks": ["Plane-wave PAW DFT on slabs in VASP 6.6.1, with no zero-point terms. A learned potential proposed the structures, r²SCAN+rVV10 converged them, and any other method is a single point on those. Where 17 saddles from the same search were set against experiments, mostly for small molecules on silicon and metals, r²SCAN+rVV10's energy from the gas was off by 0.38 eV on average (70% of their mean size), and too low in 16. Against seven measured activation energies of eliminations from silanes, halodisilanes and germanes in the gas, r²SCAN+rVV10 with zero-point terms was off by 0.18 eV on average (8%), and missed our mark on the changes between like reactions (0.28 eV off, or about 100% of their mean size). On those molecules ωB97M-V (7%) and CCSD(T) (5%) met our marks. The highest step of one atom's removal didn't predict the measured activation energies of eight whole etches of Si and SiO₂, and missed our mark. Three of those, all by halogens or their atoms, had a stage for which no path to a stable product was found, and the other five were off by 0.8 eV on average (about 80%). These checks, and any counts of repeated searches, are from calculations in our DFT code, another code. The quickest 26 of 28 steps that were searched afresh in both codes had the same sort of outcome, though in one a search found only a part of the path. Their r²SCAN+rVV10 barriers and other energies differed by a mean 0.018 eV (under 2%), and by at most 0.05 eV but for two reaction energies (0.13 and 0.28 eV), whose searches probably found different products. The other 2 weren't compared. RPBE has no dispersion term, so can put a state that dispersion binds, as it does a large adsorbed molecule, far too high. The methods' agreement is therefore also counted without it. A value “on a cluster” is a hybrid's on the slab, corrected to the named method on a cluster that is cut from it, and so isn't independent of that hybrid's."], "members": [{"member": "HBr", "note": "Its own record lists a doubt. ", "r²SCAN+rVV10": 0.53, "HSE06-D3(BJ)": 0.58, "rev-vdW-DF2": 0.48, "RPBE": 1.23, "ωB97M-V on a cluster": 0.74}, {"member": "HCl", "note": "Its own record lists a doubt. ", "r²SCAN+rVV10": 0.7, "HSE06-D3(BJ)": 0.82, "rev-vdW-DF2": 0.65, "RPBE": 1.35, "ωB97M-V on a cluster": 0.93}, {"member": "HF", "note": "Its own record lists a doubt.", "r²SCAN+rVV10": 1.01, "HSE06-D3(BJ)": 1.27, "rev-vdW-DF2": 0.97, "RPBE": 1.41, "ωB97M-V on a cluster": 1.27}, {"member": "H₂O", "note": "Its own record lists a doubt.", "r²SCAN+rVV10": 0.99, "HSE06-D3(BJ)": 1.05, "rev-vdW-DF2": 0.99, "RPBE": 1.51, "ωB97M-V on a cluster": 1.08}], "agreement": {"margin": 0.03, "all methods but RPBE and ωB97M-V on a cluster": {"on_each_member's_sign": {"agree": 4, "disagree": 0}, "on_each_pair's_order": {"agree": 5, "disagree": 0, "too_close_to_tell": 1}}, "all methods": {"on_each_member's_sign": {"agree": 4, "disagree": 0}, "on_each_pair's_order": {"agree": 5, "disagree": 1}}, "HSE06-D3(BJ) against r²SCAN+rVV10": {"on_each_member's_sign": {"agree": 4, "disagree": 0}, "on_each_pair's_order": {"agree": 5, "disagree": 0, "too_close_to_tell": 1}, "mean_difference": 0.122, "mean_absolute_difference_as_percent_of_the_mean_size": 15.2, "mean_absolute_difference_in_changes_between_members_as_percent_of_their_mean_size": 39.9}, "rev-vdW-DF2 against r²SCAN+rVV10": {"on_each_member's_sign": {"agree": 4, "disagree": 0}, "on_each_pair's_order": {"agree": 5, "disagree": 0, "too_close_to_tell": 1}, "mean_difference": -0.035, "mean_absolute_difference_as_percent_of_the_mean_size": 4.3, "mean_absolute_difference_in_changes_between_members_as_percent_of_their_mean_size": 9.2}, "RPBE against r²SCAN+rVV10": {"on_each_member's_sign": {"agree": 4, "disagree": 0}, "on_each_pair's_order": {"agree": 5, "disagree": 0, "too_close_to_tell": 1}, "mean_difference": 0.568, "mean_absolute_difference_as_percent_of_the_mean_size": 70.3, "mean_absolute_difference_in_changes_between_members_as_percent_of_their_mean_size": 59.5}, "ωB97M-V on a cluster against r²SCAN+rVV10": {"on_each_member's_sign": {"agree": 4, "disagree": 0}, "on_each_pair's_order": {"agree": 5, "disagree": 0, "too_close_to_tell": 1}, "mean_difference": 0.198, "mean_absolute_difference_as_percent_of_the_mean_size": 24.5, "mean_absolute_difference_in_changes_between_members_as_percent_of_their_mean_size": 30.6}}}, {"quantity": "the adsorption energy, in eV", "methods_and_checks": ["Plane-wave PAW DFT on slabs in VASP 6.6.1, with no zero-point terms. A learned potential proposed the structures, r²SCAN+rVV10 converged them, and any other method is a single point on those. Where 17 saddles from the same search were set against experiments, mostly for small molecules on silicon and metals, r²SCAN+rVV10's energy from the gas was off by 0.38 eV on average (70% of their mean size), and too low in 16. Against seven measured activation energies of eliminations from silanes, halodisilanes and germanes in the gas, r²SCAN+rVV10 with zero-point terms was off by 0.18 eV on average (8%), and missed our mark on the changes between like reactions (0.28 eV off, or about 100% of their mean size). On those molecules ωB97M-V (7%) and CCSD(T) (5%) met our marks. The highest step of one atom's removal didn't predict the measured activation energies of eight whole etches of Si and SiO₂, and missed our mark. Three of those, all by halogens or their atoms, had a stage for which no path to a stable product was found, and the other five were off by 0.8 eV on average (about 80%). These checks, and any counts of repeated searches, are from calculations in our DFT code, another code. The quickest 26 of 28 steps that were searched afresh in both codes had the same sort of outcome, though in one a search found only a part of the path. Their r²SCAN+rVV10 barriers and other energies differed by a mean 0.018 eV (under 2%), and by at most 0.05 eV but for two reaction energies (0.13 and 0.28 eV), whose searches probably found different products. The other 2 weren't compared. RPBE has no dispersion term, so can put a state that dispersion binds, as it does a large adsorbed molecule, far too high. The methods' agreement is therefore also counted without it. A value “on a cluster” is a hybrid's on the slab, corrected to the named method on a cluster that is cut from it, and so isn't independent of that hybrid's."], "members": [{"member": "HBr", "note": "Its own record lists a doubt.", "r²SCAN+rVV10": -0.46, "HSE06-D3(BJ)": -0.5, "rev-vdW-DF2": -0.46, "RPBE": -0.1, "ωB97M-V on a cluster": -0.46}, {"member": "HCl", "note": "Its own record lists a doubt.", "r²SCAN+rVV10": -0.49, "HSE06-D3(BJ)": -0.5, "rev-vdW-DF2": -0.48, "RPBE": -0.15, "ωB97M-V on a cluster": -0.47}, {"member": "HF", "note": "Its own record lists a doubt.", "r²SCAN+rVV10": -0.73, "HSE06-D3(BJ)": -0.66, "rev-vdW-DF2": -0.69, "RPBE": -0.35, "ωB97M-V on a cluster": -0.68}, {"member": "H₂O", "note": "Its own record lists a doubt.", "r²SCAN+rVV10": -0.69, "HSE06-D3(BJ)": -0.65, "rev-vdW-DF2": -0.65, "RPBE": -0.26, "ωB97M-V on a cluster": -0.63}], "agreement": {"margin": 0.03, "all methods but RPBE and ωB97M-V on a cluster": {"on_each_member's_sign": {"agree": 4, "disagree": 0}, "on_each_pair's_order": {"agree": 4, "disagree": 0, "too_close_to_tell": 2}}, "all methods": {"on_each_member's_sign": {"agree": 4, "disagree": 0}, "on_each_pair's_order": {"agree": 4, "disagree": 0, "too_close_to_tell": 2}}, "HSE06-D3(BJ) against r²SCAN+rVV10": {"on_each_member's_sign": {"agree": 4, "disagree": 0}, "on_each_pair's_order": {"agree": 4, "disagree": 0, "too_close_to_tell": 2}, "mean_difference": 0.015, "mean_absolute_difference_as_percent_of_the_mean_size": 6.8, "mean_absolute_difference_in_changes_between_members_as_percent_of_their_mean_size": 37.6}, "rev-vdW-DF2 against r²SCAN+rVV10": {"on_each_member's_sign": {"agree": 4, "disagree": 0}, "on_each_pair's_order": {"agree": 5, "disagree": 0, "too_close_to_tell": 1}, "mean_difference": 0.0225, "mean_absolute_difference_as_percent_of_the_mean_size": 3.8, "mean_absolute_difference_in_changes_between_members_as_percent_of_their_mean_size": 14.9}, "RPBE against r²SCAN+rVV10": {"on_each_member's_sign": {"agree": 4, "disagree": 0}, "on_each_pair's_order": {"agree": 5, "disagree": 0, "too_close_to_tell": 1}, "mean_difference": 0.377, "mean_absolute_difference_as_percent_of_the_mean_size": 63.7, "mean_absolute_difference_in_changes_between_members_as_percent_of_their_mean_size": 28.7}, "ωB97M-V on a cluster against r²SCAN+rVV10": {"on_each_member's_sign": {"agree": 4, "disagree": 0}, "on_each_pair's_order": {"agree": 5, "disagree": 0, "too_close_to_tell": 1}, "mean_difference": 0.0325, "mean_absolute_difference_as_percent_of_the_mean_size": 5.5, "mean_absolute_difference_in_changes_between_members_as_percent_of_their_mean_size": 20.8}}}, {"quantity": "the reaction energy, in eV", "methods_and_checks": ["Plane-wave PAW DFT on slabs in VASP 6.6.1, with no zero-point terms. A learned potential proposed the structures, r²SCAN+rVV10 converged them, and any other method is a single point on those. Where 17 saddles from the same search were set against experiments, mostly for small molecules on silicon and metals, r²SCAN+rVV10's energy from the gas was off by 0.38 eV on average (70% of their mean size), and too low in 16. Against seven measured activation energies of eliminations from silanes, halodisilanes and germanes in the gas, r²SCAN+rVV10 with zero-point terms was off by 0.18 eV on average (8%), and missed our mark on the changes between like reactions (0.28 eV off, or about 100% of their mean size). On those molecules ωB97M-V (7%) and CCSD(T) (5%) met our marks. The highest step of one atom's removal didn't predict the measured activation energies of eight whole etches of Si and SiO₂, and missed our mark. Three of those, all by halogens or their atoms, had a stage for which no path to a stable product was found, and the other five were off by 0.8 eV on average (about 80%). These checks, and any counts of repeated searches, are from calculations in our DFT code, another code. The quickest 26 of 28 steps that were searched afresh in both codes had the same sort of outcome, though in one a search found only a part of the path. Their r²SCAN+rVV10 barriers and other energies differed by a mean 0.018 eV (under 2%), and by at most 0.05 eV but for two reaction energies (0.13 and 0.28 eV), whose searches probably found different products. The other 2 weren't compared. RPBE has no dispersion term, so can put a state that dispersion binds, as it does a large adsorbed molecule, far too high. The methods' agreement is therefore also counted without it. A value “on a cluster” is a hybrid's on the slab, corrected to the named method on a cluster that is cut from it, and so isn't independent of that hybrid's."], "members": [{"member": "HBr", "note": "Its own record lists a doubt.", "r²SCAN+rVV10": -0.71, "HSE06-D3(BJ)": -0.68, "rev-vdW-DF2": -0.68, "RPBE": -0.1, "ωB97M-V on a cluster": -0.77}, {"member": "HCl", "note": "Its own record lists a doubt.", "r²SCAN+rVV10": -0.68, "HSE06-D3(BJ)": -0.59, "rev-vdW-DF2": -0.63, "RPBE": -0.1, "ωB97M-V on a cluster": -0.73}, {"member": "HF", "note": "Its own record lists a doubt.", "r²SCAN+rVV10": -1.05, "HSE06-D3(BJ)": -0.83, "rev-vdW-DF2": -0.91, "RPBE": -0.51, "ωB97M-V on a cluster": -1.07}, {"member": "H₂O", "note": "Its own record lists a doubt.", "r²SCAN+rVV10": -0.65, "HSE06-D3(BJ)": -0.45, "rev-vdW-DF2": -0.54, "RPBE": -0.05, "ωB97M-V on a cluster": -0.66}], "agreement": {"margin": 0.03, "all methods but RPBE and ωB97M-V on a cluster": {"on_each_member's_sign": {"agree": 4, "disagree": 0}, "on_each_pair's_order": {"agree": 4, "disagree": 0, "too_close_to_tell": 2}}, "all methods": {"on_each_member's_sign": {"agree": 4, "disagree": 0}, "on_each_pair's_order": {"agree": 4, "disagree": 0, "too_close_to_tell": 2}}, "HSE06-D3(BJ) against r²SCAN+rVV10": {"on_each_member's_sign": {"agree": 4, "disagree": 0}, "on_each_pair's_order": {"agree": 4, "disagree": 0, "too_close_to_tell": 2}, "mean_difference": 0.135, "mean_absolute_difference_as_percent_of_the_mean_size": 17.5, "mean_absolute_difference_in_changes_between_members_as_percent_of_their_mean_size": 55.3}, "rev-vdW-DF2 against r²SCAN+rVV10": {"on_each_member's_sign": {"agree": 4, "disagree": 0}, "on_each_pair's_order": {"agree": 4, "disagree": 0, "too_close_to_tell": 2}, "mean_difference": 0.0825, "mean_absolute_difference_as_percent_of_the_mean_size": 10.7, "mean_absolute_difference_in_changes_between_members_as_percent_of_their_mean_size": 31.7}, "RPBE against r²SCAN+rVV10": {"on_each_member's_sign": {"agree": 4, "disagree": 0}, "on_each_pair's_order": {"agree": 4, "disagree": 0, "too_close_to_tell": 2}, "mean_difference": 0.583, "mean_absolute_difference_as_percent_of_the_mean_size": 75.4, "mean_absolute_difference_in_changes_between_members_as_percent_of_their_mean_size": 18.7}, "ωB97M-V on a cluster against r²SCAN+rVV10": {"on_each_member's_sign": {"agree": 4, "disagree": 0}, "on_each_pair's_order": {"agree": 4, "disagree": 0, "too_close_to_tell": 2}, "mean_difference": -0.035, "mean_absolute_difference_as_percent_of_the_mean_size": 4.5, "mean_absolute_difference_in_changes_between_members_as_percent_of_their_mean_size": 14.6}}}]}